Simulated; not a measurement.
{"formula": "SrMgAu2Ga", "space_group": "I-4m2", "property": "surface energy and work function", "of": {"face": "(1 1 2)", "termination": "Au, with SrMgGa at 0.64 Å beneath it as cut"}, "method": {"name": "r²SCAN on a slab", "program": "dft", "known_error": "In our r²SCAN tests, work functions were 0.2 eV too low on average and up to 0.7 (37 faces of 16 crystals), and five elements' mean surface energies within 21% of measurement; compounds' are untested."}, "notes": ["The surface stress is rough: in our test on one face of a metal, it went from 0.8 to 1.9 N/m with the mesh and the thickness.", "The cut breaks 9.7 Sr–Au (3.37 Å), 4.9 Au–Ga (2.68 Å), 4.9 Mg–Au (2.68 Å), 4.9 Mg–Ga (3.06 Å), 4.9 Sr–Ga (3.69 Å) and 4.9 Sr–Mg (3.69 Å) bonds per nm², for the two new faces together.", "The slab is bare and stoichiometric. A learned potential (PET-OMat) chose its cut and starting positions, from which r²SCAN relaxed it. A reconstruction may have been missed, and no other thickness was tried.", "The values leave out spin–orbit coupling."], "structure": {"cell": {"a": 4.329, "c": 11.967}, "sites": [["Sr", "2a", 0, 0, 0], ["Mg", "2c", 0, 0.5, 0.25], ["Au", "4e", 0, 0, 0.3827], ["Ga", "2d", 0, 0.5, 0.75]], "relaxed_in": "r²SCAN", "starting_structure": "a calculated one from the Alexandria database", "slab": {"atoms": 30, "thickness_A": 16.4, "surface_cell": {"a": 6.12, "b": 6.72, "gamma": 90.0}}}, "values": {"surface_energy_J_per_m2": 0.73, "work_function_eV": 3.51, "tensile_surface_stress_averaged_over_directions_N_per_m": 0.6, "outer_atoms_move_out_from_slab_middle_A": {"Au": -0.33}}, "ground_state": {"method": "r²SCAN", "program": "dft", "energy_above_hull_meV_per_atom": 22, "magnetic_order": "none"}, "run_times": {"this_property": ["The learned potential PET-OMat, first guess at the structure, which DFT may not use (5 atoms): 7 s on 4 vCPUs (Intel Xeon).", "The learned potential PET-OMat, screening and relaxations of candidate slabs, 3 runs (at most 112 atoms): from 34 s (1 face) to 2.4 min (13 faces) on 16 vCPUs, summing to 3.6 min.", "r²SCAN relaxation in a fixed cell, 6 runs (cell with vacuum): from 19 s (15 atoms, 81 k-points, 4 steps) to 3.3 min (40 atoms, 27 k-points, 6 steps) on 16 vCPUs, summing to 7.9 min.", "r²SCAN single point, 8 runs: from 25 s (10 atoms, 891 k-points) to 1.9 min (40 atoms, 65 k-points, cell with vacuum) on 16 vCPUs, summing to 7.7 min.", "r²SCAN single point, 3 runs (5 atoms): from 68 s (1,859 k-points) to 2.9 min (1,944 k-points) on 4 vCPUs (Intel Xeon), summing to 6.2 min.", "Together these used 5.5 vCPU-hours.", "These runs were for 6 cuts of its faces together."]}}